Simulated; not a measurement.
{"formula": "KGaBr3", "space_group": "P2_1/m", "property": "electric field gradients and quadrupole couplings", "method": {"name": "r²SCAN+rVV10", "program": "dft", "known_error": "In our tests on 74 crystals, 83 quadrupole couplings of various elements lay typically 10% from the measured ones, and within 25% four times in five, though small ones can be far off."}, "notes": ["The gradients are for atoms at rest. Vzz is the tensor's principal value of largest size. A coupling is the size of eQVzz/h, for the isotope's tabulated quadrupole moment Q (Stone, IAEA, INDC(NDS)-0833, 2021). A site's number counts its element's sites in the structure's order.", "The remaining notes are on the crystal's structure and ground state.", "The gap of a halide in r²SCAN+rVV10 is typically 25 to 35% too narrow, by our tests."], "caution": "Some of these results are doubtful; see the notes after them.", "values": {"sites": {"K1": {"Vzz_1e21_V_per_m2": 1.44, "asymmetry": 0.56, "isotope": "39K", "quadrupole_coupling_size_MHz": 2.1, "highest_NQR_line_MHz": 1.11}, "K2": {"Vzz_1e21_V_per_m2": 0.72, "asymmetry": 0.95, "isotope": "39K", "quadrupole_coupling_size_MHz": 1.06, "highest_NQR_line_MHz": 0.602}, "Ga1": {"Vzz_1e21_V_per_m2": -9.23, "asymmetry": 0.01, "isotope": "69Ga", "quadrupole_coupling_size_MHz": 38.2, "highest_NQR_line_MHz": 19.1}, "Ga2": {"Vzz_1e21_V_per_m2": -8.57, "asymmetry": 0.02, "isotope": "69Ga", "quadrupole_coupling_size_MHz": 35.4, "highest_NQR_line_MHz": 17.7}, "Br1": {"Vzz_1e21_V_per_m2": 32.4, "asymmetry": 0.23, "Vzz_axis": "towards a neighbouring Ga", "isotope": "79Br", "quadrupole_coupling_size_MHz": 242, "highest_NQR_line_MHz": 122}, "Br2": {"Vzz_1e21_V_per_m2": 30.8, "asymmetry": 0.3, "Vzz_axis": "towards a neighbouring Ga", "isotope": "79Br", "quadrupole_coupling_size_MHz": 230, "highest_NQR_line_MHz": 117}, "Br3": {"Vzz_1e21_V_per_m2": 32.5, "asymmetry": 0.09, "Vzz_axis": "towards a neighbouring Ga", "isotope": "79Br", "quadrupole_coupling_size_MHz": 243, "highest_NQR_line_MHz": 122}, "Br4": {"Vzz_1e21_V_per_m2": 32.9, "asymmetry": 0.15, "Vzz_axis": "towards a neighbouring Ga", "isotope": "79Br", "quadrupole_coupling_size_MHz": 246, "highest_NQR_line_MHz": 123}}}, "structure": {"cell": {"a": 6.576, "b": 12.333, "c": 9, "beta": 94.37}, "sites": [["K", "2a", 0, 0, 0], ["K", "2d", 0.5, 0, 0.5], ["Ga", "2e", 0.0237, 0.25, 0.4832], ["Ga", "2e", 0.178, 0.25, 0.7384], ["Br", "2e", 0.6571, 0.25, 0.4666], ["Br", "2e", 0.9064, 0.25, 0.9019], ["Br", "4f", 0.0973, 0.0957, 0.3338], ["Br", "4f", 0.3804, 0.0964, 0.8204]], "relaxed_in": "r²SCAN+rVV10", "starting_structure": "a guess, made by putting other elements into another crystal's structure, and relaxing or resizing it with learned potentials"}, "ground_state": {"method": "r²SCAN+rVV10", "program": "dft", "energy_above_hull_meV_per_atom": 31, "magnetic_order": "none"}, "notes_on_the_results": {"notes": ["By Löwdin's projections, Br1's p orbital along the axis of Vzz holds 1.60 electrons, and the two across it 1.92 each on average; Br3's p orbital along the axis of Vzz holds 1.61 electrons, and the two across it 1.92 each on average; Br4's p orbital along the axis of Vzz holds 1.60 electrons, and the two across it 1.92 each on average. These counts move charge from anions to cations, so they compare only between sites with like neighbours, and to about 0.03 electron. In our tests such counts followed large changes of a gradient, but not always those of about 10%.", "Where the asymmetry is near 1, Vzz's sign and axis say little.", "The remaining notes are on the crystal's structure and ground state.", "The crystal's relaxation moved far from the starting structure.", "The crystal lies 31 meV per atom above another structure of this formula, one from OQMD in space group P2_1/c."]}, "run_times": {"this_property": ["r²SCAN+rVV10 single point with electric field gradients (20 atoms, 48 k-points): 16 s on 16 vCPUs (Intel Xeon).", "r²SCAN+rVV10 single point (20 atoms, 48 k-points): 23 s on 16 vCPUs (Intel Xeon).", "Together these used 10 vCPU-minutes."]}}